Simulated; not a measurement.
{"formula": "Cs4RbK3F8", "space_group": "R-3m", "property": "band gap", "method": {"name": "HSE06, without phonons or spin–orbit coupling, but for the values that name the coupling", "program": "dft"}, "notes": ["Whether the gap is direct is left open, since the calculated cell is nearly 4 copies of a smaller one, whose bands it folds together."], "values": {"band_gap_eV": 7.52, "gap_type": null, "least_direct_gap_eV": null, "band_gap_with_spin_orbit_eV": 7.49}, "structure": {"cell": {"a": 8.053, "c": 19.868}, "sites": [["Cs", "3a", 0, 0, 0], ["Cs", "9e", 0.5, 0, 0], ["Rb", "3b", 0, 0, 0.5], ["K", "9d", 0.5, 0, 0.5], ["F", "6c", 0, 0, 0.2403], ["F", "18h", 0.1633, 0.8367, 0.0923]], "relaxed_in": "r²SCAN", "starting_structure": "a calculated one from the Alexandria database"}, "ground_state": {"method": "r²SCAN", "program": "dft", "energy_above_hull_meV_per_atom": 21, "band_gap_eV": 6.34, "magnetic_order": "none"}, "notes_on_the_results": {"notes": ["The gap with spin–orbit coupling is HSE06's, less the 0.03 eV that the coupling takes from the gap in r²SCAN on this structure."], "on_the_method": {"known_error": "In our tests on 19 halides to which it gave over 6 eV, HSE06 was 2 eV narrower than the measured gap on average."}}, "run_times": {"this_property": ["HSE06 single point with band energies (16 atoms, 16 k-points, bands at 2 k-points): 18 s on 16 vCPUs (Intel Xeon).", "r²SCAN+SOC single point with band energies (16 atoms, 3×3×3 k-mesh, with a search for the band edges over many further k-points): 16 s on 16 vCPUs (Intel Xeon).", "Together these used 9.1 vCPU-minutes.", "Of these, the runs added for a study of the band edges with spin–orbit coupling (methods run: r²SCAN+SOC) used 4.3 vCPU-minutes.", "A calculation may also rest on runs that weren't added for it."]}}